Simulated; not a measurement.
{"formula": "BiSb2", "space_group": "Cm", "property": "band gap", "method": {"name": "HSE06, without phonons or spin–orbit coupling, but for the values that name the coupling", "program": "dft", "known_error": "In our tests HSE06 closed several narrow gaps, of up to 0.3 eV, and an optical one of 0.75 eV. A zero can also be false where the real crystal has a lower symmetry."}, "caution": "The crystal's structure or ground state is in some doubt; see the notes after the results.", "values": {"band_gap_eV": 0.0, "band_gap_with_spin_orbit_eV": 0.0}, "structure": {"cell": {"a": 8.156, "b": 4.403, "c": 10.844, "beta": 92.53}, "sites": [["Bi", "2a", 0, 0, 0], ["Bi", "2a", 0.3347, 0, 0.6608], ["Sb", "2a", 0.045, 0, 0.4813], ["Sb", "2a", 0.3762, 0, 0.1594], ["Sb", "2a", 0.6606, 0, 0.3296], ["Sb", "2a", 0.7119, 0, 0.82]], "relaxed_in": "r²SCAN+rVV10", "starting_structure": "a guess, made by putting other elements into another crystal's structure, and relaxing or resizing it with learned potentials"}, "ground_state": {"method": "r²SCAN+rVV10", "program": "dft", "energy_above_hull_meV_per_atom": 8, "band_gap_eV": 0.0, "band_gap_with_spin_orbit_eV": 0.0, "magnetic_order": "none"}, "notes_on_the_results": {"notes": ["The valence and conduction bands overlap, by at least 0.12 eV.", "When HSE06 is made self-consistent with spin–orbit coupling, any gap is still under 0.05 eV.", "The remaining notes are on the crystal's structure and ground state.", "The ground state's bands, in r²SCAN+rVV10, touch or overlap only slightly, and that functional can close a real gap."]}, "run_times": {"this_property": ["HSE06 single point with band energies (6 atoms, 72 k-points, bands at 8 k-points): 20 s on 16 vCPUs (AMD EPYC).", "HSE06+SOC single point with band energies (6 atoms, 72 k-points, bands at 2 k-points): 3.3 min on 16 vCPUs (AMD EPYC).", "Together these used 58 vCPU-minutes."]}}